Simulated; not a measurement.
{"material": "P-6m2 GaSe(0001) on Immm CsS(010)", "family": "junctions of semiconductors and insulators", "design": {"substrate": "CsS", "film": "GaSe", "fit": 1}, "method": "One abrupt interface between two stoichiometric slabs in vacuum, at 0 K, with the film strained to the substrate. Indices are on the axes of each space group's standard setting. Each crystal was relaxed beforehand in r²SCAN+rVV10 in VASP. The learned potential PET-MAD ranked its faces and endings, and with D3 chose the arrangement, and but for magnetic metals and some other magnets set the film's thinning and inner displacements and each slab's far face, which DFT holds as they are. r²SCAN+rVV10 in our DFT code (PAW, 480 eV, dipole correction) relaxed up to 6 Å on each side of the interface, and the same atoms of each slab alone, for up to three pairs of endings. The values are those of the pair with the highest work of separation less the cost of its two cuts, which is the potential's less what the bare slabs gain in DFT. Band edges are those of the unstrained bulk crystals in HSE06, plus any spin–orbit shift from r²SCAN in VASP, lined up by the atoms' potentials in each slab's middle, and followed to the interface along any field there.", "check_against_measurements": {"summary": "The valence offsets were compared with published measurements on 103 pairs, whatever face was measured, and the conduction offsets on 40, many of them derived from measured gaps. They were 0.91 and 0.93 eV off (root mean square). Half of the valence offsets were within 0.38 eV, but 19 missed by over 1 eV, and the worst by 3.9 eV. Sorted afterwards, those with a face that is said to be made neutral by a partly filled plane, or with a warning of a field, did no better than predicting no change, and those with a gap of over 6 eV were about 1.2 eV off. The work and the dipole are unchecked. About a fifth of the library was added after this comparison: most of its magnets, ordered alloys and semimetals, every crystal of over 24 atoms, and those with Pr, Nd or a noble gas.", "properties": {"valence offset": {"bar": "missed, with a mean error in a change of 0.92 eV, against a bar of 0.35 and 1.76 for predicting no change", "least_change_taken_as_resolved": "0.95 eV"}, "conduction offset": {"bar": "missed, with a mean error in a change of 0.70 eV, against a bar of 0.35 and 1.42 for predicting no change", "least_change_taken_as_resolved": "0.95 eV"}}}, "known_limit": "Our DFT code often warns that a k-mesh, which is shifted off Γ, lacks the crystal's symmetry. For 107 bulk crystals with that warning, the HSE06 gaps were within 0.1 eV of VASP's. Its effect on the slabs is untested.", "warnings": ["Nothing tests how far the two crystals would react in time, or whether this interface could be grown. Other faces, endings or oxygen contents can give very different values."], "caution": "Some of these results are doubtful; see the notes after them.", "substrate": {"formula": "CsS", "space_group": "Immm", "lattice_lengths_A": [5.132, 7.331, 8.886], "face": "(010)", "cells_in_the_ending": 1, "outer_planes_before_relaxing": "S, Cs₂ at 1.1 Å, S at 2.1 Å", "on_the_relaxed_bare_face": "each element's outermost atom lies at a depth of 0.0 Å for S and 1.0 Å for Cs", "hse06_gap_eV": 2.7, "r2scan_rvv10_gap_without_spin_orbit_coupling_eV": 1.91, "spin_orbit_coupling_included": true, "bare_ionisation_energy_eV": 4.11, "bare_electron_affinity_eV": 1.4}, "film": {"formula": "GaSe", "space_group": "P-6m2", "lattice_lengths_A": [3.76, 3.76, 16.028], "face": "(0001)", "cells_in_the_ending": 1, "outer_planes_before_relaxing": "Se, Ga at 1.2 Å", "on_the_relaxed_bare_face": "each element's outermost atom lies at a depth of 0.0 Å for Se and 1.1 Å for Ga", "note": "The lattice lengths are the unstrained crystal's, and the bare levels the strained film's.", "hse06_gap_eV": 1.78, "r2scan_rvv10_gap_without_spin_orbit_coupling_eV": 1.39, "spin_orbit_coupling_included": true, "bare_ionisation_energy_eV": 5.5, "bare_electron_affinity_eV": 3.72}, "fit": "7 cells of GaSe(0001) on 2 of CsS(010), with [5-4-10] along [10-1], in 91.2 Å² and 152 atoms; the film is strained by +3.2% and +3.1% in the plane and −1.9% along its normal", "values": {"valence_offset_eV": -0.75, "conduction_offset_eV": -1.67, "work_of_separation_J_per_m2": 0.22, "shortest_distance_across_A": 3.3, "interface_dipole_eV": 0.64, "alignment": "staggered (type II), with the lower conduction edge in GaSe and the higher valence edge in CsS"}, "standard_errors": {"shortest_distance_across_A": 0.01}, "definitions": {"valence_offset_eV": "The film's valence edge less the substrate's.", "conduction_offset_eV": "The film's conduction edge less the substrate's.", "work_of_separation_J_per_m2": "The energy to part the interface into two relaxed slabs, with the film still strained.", "shortest_distance_across_A": "The shortest distance between an atom of the substrate and one of the film.", "interface_dipole_eV": "How far joining raises the film's levels against the substrate's, from where a common vacuum level puts them.", "standard_errors": "Rough allowances for tied endings, a field in a slab, charge in r²SCAN's bands or a semimetal's gap on the k-mesh. They aren't statistical, and leave out the method's own error."}, "search": ["the learned potential PET-MAD, with D3's dispersion, relaxed 32 placings of 2 pairs of endings, and has a work of separation of 0.28 J/m² for this one", "CsS ends, before relaxing and in one cell of its face, in S, Cs₂ at 1.1 Å, S at 2.1 Å", "GaSe ends, before relaxing and in one cell of its face, in Se, Ga at 1.2 Å"], "other_endings": ["in the same DFT with GaSe ending in another arrangement of the same planes, which ranks 0.00 J/m² behind: valence offset −0.74 eV, conduction offset −1.67 eV, dipole +0.64 eV and work of separation 0.22 J/m², with a bare ionisation energy of 5.49 eV for GaSe and Se–S nearest across (its joined cell's furthest atom, of S, moved 0.18 Å)", "another pair of endings ties with the first, in this ranking or in the potential's alone, so its values could have come first"], "bonding": "shortest distance across 3.30 Å (Se–S, the film's atom first); contacts within 1.17 times their covalent radii and 0.7 Å of both atoms' shortest: Se–Cs 5.5 per nm² at 3.91–4.25 Å", "structure": {"cell_A": [[5.132, 8.886, 0.0], [-5.132, 8.886, 0.0], [0.0, 0.0, 61.44]], "symbols": "S Cs Cs S S Cs Cs S S Cs Cs S S Cs Cs S S Cs Cs S S Cs Cs S S Cs Cs S S Cs Cs S S Cs Cs S S Cs Cs S Se Ga Ga Se Se Ga Ga Se Se Ga Ga Se Se Ga Ga Se Se Ga Ga Se Se Ga Ga Se Se Ga Ga Se Se Ga Ga Se Se Ga Ga Se Se Ga Ga Se Se Ga Ga Se Se Ga Ga Se Se Ga Ga Se Se Ga Ga Se Se Ga Ga Se Se Ga Ga Se Se Ga Ga Se Se Ga Ga Se Se Ga Ga Se Se Ga Ga Se Se Ga Ga Se Se Ga Ga Se Se Ga Ga Se Se Ga Ga Se Se Ga Ga Se Se Ga Ga Se Se Ga Ga Se Se Ga Ga Se", "substrate_atoms": 40, "positions_from_the_learned_potential_A": [[-2.56, 13.33, 6.96], [0.01, 6.44, 7.89], [0.01, 2.44, 7.89], [-2.56, 13.32, 9.08], [0.0, 8.88, 10.47], [-2.56, 10.96, 11.58], [2.57, 6.81, 11.58], [0.0, 8.89, 12.59], [-2.57, 13.33, 14.15], [0.0, 6.54, 15.2], [0.0, 2.35, 15.2], [-2.57, 13.33, 16.25], [0.0, 0.0, 17.81], [-2.57, 10.95, 18.84], [2.57, 6.83, 18.84], [5.12, 8.89, 19.92], [2.49, 4.46, 21.25], [-0.02, 6.57, 22.63], [-0.09, 2.39, 22.69], [2.48, 4.43, 23.34], [-2.56, 4.45, 6.96], [0.01, 15.33, 7.89], [0.01, 11.32, 7.89], [-2.56, 4.44, 9.08], [0.0, 17.77, 10.47], [2.57, 10.96, 11.58], [-2.56, 6.81, 11.58], [0.0, 17.77, 12.59], [2.57, 13.33, 14.15], [0.0, 15.42, 15.2], [0.0, 11.24, 15.2], [2.57, 13.33, 16.25], [0.0, 8.89, 17.81], [2.57, 10.95, 18.84], [-2.56, 6.83, 18.86], [-0.0, 8.9, 19.92], [2.48, 13.27, 21.26], [-0.11, 15.4, 22.62], [-0.02, 11.3, 22.69], [-2.61, 4.57, 23.34], [-2.82, 8.26, 54.48], [-1.36, 9.95, 53.37], [-1.36, 9.94, 50.93], [-2.82, 8.25, 49.82], [-1.35, 9.95, 46.61], [-0.62, 7.83, 45.5], [-0.62, 7.83, 43.07], [-1.35, 9.95, 41.96], [-2.82, 8.25, 38.75], [-1.36, 9.94, 37.64], [-1.36, 9.95, 35.21], [-2.82, 8.25, 34.1], [-1.35, 9.95, 30.88], [-0.62, 7.83, 29.79], [-0.62, 7.83, 27.35], [-1.36, 9.94, 26.2], [0.11, 5.72, 54.48], [1.57, 7.41, 53.37], [1.58, 7.41, 50.93], [0.11, 5.71, 49.82], [1.58, 7.41, 46.61], [2.31, 5.29, 45.5], [2.31, 5.29, 43.07], [1.58, 7.41, 41.96], [0.11, 5.71, 38.75], [1.58, 7.4, 37.64], [1.58, 7.41, 35.21], [0.11, 5.71, 34.1], [1.58, 7.41, 30.88], [2.31, 5.29, 29.77], [2.32, 5.28, 27.32], [1.57, 7.4, 26.19], [1.58, 13.33, 54.48], [-2.09, 6.14, 53.37], [-2.09, 6.14, 50.93], [1.58, 13.33, 49.82], [-2.09, 6.14, 46.61], [-1.35, 4.02, 45.5], [-1.35, 4.02, 43.07], [-2.09, 6.14, 41.96], [1.58, 13.33, 38.75], [-2.09, 6.14, 37.64], [-2.09, 6.14, 35.21], [1.58, 13.33, 34.1], [-2.09, 6.14, 30.88], [-1.36, 4.02, 29.78], [-1.36, 4.01, 27.34], [-2.07, 6.15, 26.23], [-0.62, 1.91, 54.48], [0.84, 3.6, 53.37], [0.84, 3.6, 50.93], [-0.62, 1.91, 49.82], [0.85, 3.6, 46.61], [-3.55, 10.37, 45.5], [-3.55, 10.37, 43.07], [0.85, 3.6, 41.96], [-0.62, 1.9, 38.75], [0.84, 3.6, 37.64], [0.84, 3.6, 35.21], [-0.62, 1.91, 34.1], [0.85, 3.6, 30.88], [-3.55, 10.36, 29.78], [-3.56, 10.37, 27.33], [0.82, 3.59, 26.22], [0.84, 9.52, 54.48], [2.31, 11.22, 53.37], [2.31, 11.21, 50.93], [0.84, 9.52, 49.82], [2.31, 11.21, 46.61], [3.05, 9.1, 45.5], [3.04, 9.1, 43.07], [2.31, 11.22, 41.96], [0.84, 9.52, 38.75], [2.31, 11.21, 37.64], [2.31, 11.21, 35.21], [0.84, 9.52, 34.1], [2.31, 11.21, 30.88], [3.05, 9.09, 29.78], [3.03, 9.1, 27.33], [2.31, 11.19, 26.19], [3.78, 6.99, 54.48], [0.11, 17.56, 53.37], [0.11, 17.56, 50.93], [3.78, 6.98, 49.82], [0.11, 17.56, 46.61], [0.85, 15.44, 45.5], [0.84, 15.45, 43.07], [0.11, 17.56, 41.96], [3.78, 6.98, 38.75], [0.11, 17.56, 37.64], [0.11, 17.56, 35.21], [3.78, 6.98, 34.1], [0.11, 17.56, 30.88], [0.85, 15.45, 29.79], [0.86, 15.43, 27.35], [0.11, 17.55, 26.19], [-2.09, 12.06, 54.48], [-0.62, 13.75, 53.37], [-0.62, 13.75, 50.93], [-2.09, 12.06, 49.82], [-0.62, 13.75, 46.61], [0.11, 11.64, 45.5], [0.11, 11.64, 43.07], [-0.62, 13.75, 41.96], [-2.09, 12.06, 38.75], [-0.62, 13.75, 37.64], [-0.62, 13.75, 35.21], [-2.09, 12.06, 34.1], [-0.62, 13.75, 30.88], [0.11, 11.64, 29.78], [0.12, 11.64, 27.33], [-0.6, 13.75, 26.21]], "relaxed_positions_A": [[-2.56, 13.33, 6.96], [0.01, 6.44, 7.89], [0.01, 2.44, 7.89], [-2.56, 13.32, 9.08], [0.0, 8.88, 10.47], [-2.56, 10.96, 11.58], [2.57, 6.81, 11.58], [0.0, 8.89, 12.59], [-2.57, 13.33, 14.15], [0.0, 6.54, 15.2], [0.0, 2.35, 15.2], [-2.57, 13.33, 16.25], [0.0, 0.0, 17.81], [-2.57, 10.97, 18.82], [2.56, 6.81, 18.82], [5.13, 8.89, 19.93], [2.5, 4.44, 21.32], [-0.06, 6.52, 22.56], [-0.08, 2.4, 22.59], [2.48, 4.45, 23.42], [-2.56, 4.45, 6.96], [0.01, 15.33, 7.89], [0.01, 11.32, 7.89], [-2.56, 4.44, 9.08], [0.0, 17.77, 10.47], [2.57, 10.96, 11.58], [-2.56, 6.81, 11.58], [0.0, 17.77, 12.59], [2.57, 13.33, 14.15], [0.0, 15.42, 15.2], [0.0, 11.24, 15.2], [2.57, 13.33, 16.25], [0.0, 8.89, 17.81], [2.56, 10.97, 18.82], [-2.57, 6.81, 18.83], [-0.0, 8.89, 19.93], [2.48, 13.29, 21.32], [-0.09, 15.39, 22.56], [-0.05, 11.29, 22.61], [-2.63, 4.52, 23.42], [-2.82, 8.25, 54.45], [-1.36, 9.94, 53.34], [-1.35, 9.94, 50.9], [-2.82, 8.25, 49.79], [-1.35, 9.94, 46.57], [-0.62, 7.82, 45.47], [-0.62, 7.82, 43.03], [-1.35, 9.94, 41.93], [-2.82, 8.24, 38.72], [-1.35, 9.94, 37.61], [-1.35, 9.94, 35.17], [-2.82, 8.25, 34.07], [-1.35, 9.94, 30.85], [-0.61, 7.83, 29.76], [-0.61, 7.83, 27.34], [-1.35, 9.94, 26.21], [0.11, 5.71, 54.45], [1.58, 7.4, 53.34], [1.58, 7.4, 50.9], [0.11, 5.71, 49.79], [1.58, 7.4, 46.57], [2.31, 5.28, 45.47], [2.31, 5.28, 43.03], [1.58, 7.4, 41.93], [0.11, 5.71, 38.72], [1.58, 7.4, 37.61], [1.58, 7.4, 35.17], [0.11, 5.71, 34.07], [1.58, 7.4, 30.85], [2.32, 5.28, 29.73], [2.34, 5.28, 27.28], [1.58, 7.41, 26.2], [1.58, 13.33, 54.45], [-2.09, 6.13, 53.34], [-2.09, 6.13, 50.9], [1.58, 13.32, 49.79], [-2.08, 6.13, 46.57], [-1.35, 4.01, 45.47], [-1.35, 4.02, 43.03], [-2.08, 6.13, 41.93], [1.58, 13.32, 38.72], [-2.09, 6.13, 37.61], [-2.09, 6.13, 35.17], [1.58, 13.32, 34.07], [-2.08, 6.13, 30.85], [-1.36, 4.01, 29.74], [-1.35, 4.02, 27.31], [-2.07, 6.16, 26.23], [-0.62, 1.9, 54.45], [0.84, 3.59, 53.34], [0.85, 3.59, 50.9], [-0.62, 1.9, 49.79], [0.85, 3.59, 46.57], [-3.55, 10.36, 45.47], [-3.55, 10.36, 43.03], [0.85, 3.59, 41.93], [-0.62, 1.9, 38.72], [0.85, 3.59, 37.61], [0.85, 3.59, 35.17], [-0.62, 1.9, 34.07], [0.85, 3.59, 30.85], [-3.55, 10.36, 29.75], [-3.56, 10.38, 27.32], [0.83, 3.59, 26.2], [0.85, 9.52, 54.45], [2.31, 11.21, 53.34], [2.31, 11.21, 50.9], [0.85, 9.52, 49.79], [2.31, 11.21, 46.57], [3.05, 9.09, 45.47], [3.05, 9.09, 43.03], [2.32, 11.21, 41.93], [0.85, 9.51, 38.72], [2.31, 11.21, 37.61], [2.31, 11.21, 35.17], [0.85, 9.52, 34.07], [2.31, 11.21, 30.85], [3.05, 9.09, 29.76], [3.03, 9.11, 27.32], [2.32, 11.2, 26.18], [3.78, 6.98, 54.45], [0.11, 17.56, 53.34], [0.11, 17.55, 50.9], [3.78, 6.98, 49.79], [0.12, 17.55, 46.57], [0.85, 15.44, 45.47], [0.85, 15.44, 43.03], [0.12, 17.56, 41.93], [3.78, 6.98, 38.72], [0.11, 17.55, 37.61], [0.11, 17.55, 35.17], [3.78, 6.98, 34.07], [0.12, 17.55, 30.85], [0.85, 15.44, 29.76], [0.86, 15.43, 27.33], [0.11, 17.55, 26.21], [-2.09, 12.06, 54.45], [-0.62, 13.75, 53.34], [-0.62, 13.75, 50.9], [-2.09, 12.05, 49.79], [-0.62, 13.75, 46.57], [0.12, 11.63, 45.47], [0.11, 11.63, 43.03], [-0.62, 13.75, 41.93], [-2.09, 12.05, 38.72], [-0.62, 13.74, 37.61], [-0.62, 13.75, 35.17], [-2.09, 12.05, 34.07], [-0.62, 13.75, 30.85], [0.12, 11.63, 29.75], [0.14, 11.64, 27.31], [-0.59, 13.75, 26.18]], "largest_force_eV_per_A": 0.018}, "notes_on_the_results": {"warnings": ["The joined cell has next to no gap in r²SCAN, so the offsets depend on how the states there are filled.", "The calculated cell of CsS differs in shape from its measured one by over 5%, so the fit and the strains may not be the real crystal's."]}, "run_times": ["structure search with the learned potential PET-MAD and D3 (152 atoms): 327 s on 16 vCPUs (AMD EPYC).", "r²SCAN+rVV10 potentials and edges of a bulk crystal in our DFT code, 2 runs (4 to 8 atoms): 5 s each on 16 vCPUs (AMD EPYC).", "HSE06 band edges of a bulk crystal in our DFT code, 2 runs (4 to 8 atoms): 7 to 9 s each on 16 vCPUs (AMD EPYC).", "r²SCAN+rVV10 relaxation of a slab in our DFT code, 5 runs (40 to 152 atoms): 40 to 825 s each on 16 vCPUs (AMD EPYC, Intel Xeon).", "r²SCAN+rVV10 single point of a slab in our DFT code, 2 runs (152 atoms): 268 to 378 s each on 60 vCPUs (AMD EPYC, Intel Xeon).", "r²SCAN+rVV10 single point of a slab in our DFT code, 3 runs (40 to 112 atoms): 117 to 232 s each on 16 vCPUs (AMD EPYC, Intel Xeon)."]}